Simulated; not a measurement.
{"formula": "La7RuPt4", "space_group": "Cm", "property": "Bader charges", "method": {"name": "r²SCAN, with Bader's analysis of the density", "program": "our DFT code", "known_error": "In our tests on over 100 crystals, our DFT code's and VASP's mean charges of an element differed by 0.01 e in the median, and by about 0.3 e at most, in perchlorates, where our DFT code's match a calculation with all the electrons."}, "notes": ["Sites are numbered by element in the order of the structure's list, and are given only where an element's atoms differ by 0.05 e or more.", "A Bader charge is not an oxidation state: in a salt it's usually smaller, and in an alloy it also counts how the atoms share the space.", "Our own script averages the atoms' charges, and gives any maximum of the density on a bond between two like atoms of a non-metal or metalloid to those atoms.", "Electrons between the atoms, as in an electride, count as an atom's unless the density has a maximum there.", "The values leave out spin–orbit coupling."], "structure": {"cell": {"a": 13.884, "b": 4.142, "c": 12.629, "beta": 105.9}, "sites": [["La", "2a", 0, 0, 0], ["La", "2a", 0.0692, 0, 0.307], ["La", "2a", 0.2296, 0, 0.8682], ["La", "2a", 0.3803, 0, 0.4098], ["La", "2a", 0.4741, 0, 0.7251], ["La", "2a", 0.686, 0, 0.578], ["La", "2a", 0.7633, 0, 0.1367], ["Ru", "2a", 0.6237, 0, 0.9393], ["Pt", "2a", 0.0306, 0, 0.5416], ["Pt", "2a", 0.4235, 0, 0.1745], ["Pt", "2a", 0.725, 0, 0.3594], ["Pt", "2a", 0.8468, 0, 0.7857]], "relaxed_in": "r²SCAN", "starting_structure": "a calculated one from the Alexandria database"}, "values": {"mean_charges_e": {"La": 1.32, "Ru": -1.75, "Pt": -1.87}, "charges_of_unlike_sites_e": {"La1": 1.27, "La2": 1.38, "La3": 1.25, "La4": 1.4, "La5": 1.32, "La6": 1.37, "La7": 1.24, "Pt1": -1.98, "Pt2": -1.89, "Pt3": -1.83, "Pt4": -1.77}, "mean_basin_volumes_Å3": {"La": 25.3, "Ru": 30.8, "Pt": 35.3}}, "ground_state": {"method": "r²SCAN", "program": "our DFT code", "energy_above_hull_meV_per_atom": 26, "magnetic_order": "none"}, "run_times": {"this_property": ["Our DFT code, r²SCAN single point with Bader charges (12 atoms, 288 k-points): 36 s on 16 vCPUs (AMD EPYC)."]}}